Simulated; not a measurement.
{"formula": "Hf2Ru3Sb2", "space_group": "R3m", "property": "band gap", "method": {"name": "HSE06, without phonons or spin–orbit coupling, but for the values that name the coupling", "program": "dft"}, "notes": ["HSE06's band edges were sought on its k-mesh, at points where the ground state's bands lie at or near their edges, and where its own levels pointed to a narrower gap. So a place that symmetry doesn't fix is usually taken from those bands, and is only rough.", "The change that spin–orbit coupling makes to the gap is from HSE06 made self-consistent with it.", "Coordinates of k are in the reciprocal axes of the conventional cell."], "values": {"band_gap_eV": 1.09, "gap_type": "indirect", "valence_top_at": "Γ", "conduction_bottom_at": "near k = (0.33, 0, 1.17)", "least_direct_gap_eV": 1.19, "least_direct_gap_at": "near k = (0, 0.02, 0.01)", "band_gap_with_spin_orbit_eV": 1.05, "least_direct_gap_with_spin_orbit_eV": 1.16}, "structure": {"cell": {"a": 4.481, "c": 21.853}, "sites": [["Hf", "3a", 0, 0, 0], ["Hf", "3a", 0, 0, 0.4928], ["Ru", "3a", 0, 0, 0.1245], ["Ru", "3a", 0, 0, 0.6189], ["Ru", "3a", 0, 0, 0.8731], ["Sb", "3a", 0, 0, 0.2517], ["Sb", "3a", 0, 0, 0.7433]], "relaxed_in": "r²SCAN", "starting_structure": "a calculated one from the Open Quantum Materials Database"}, "ground_state": {"method": "r²SCAN", "program": "dft", "energy_above_hull_meV_per_atom": 0, "band_gap_eV": 0.71, "band_gap_with_spin_orbit_eV": 0.68, "magnetic_order": "none"}, "notes_on_the_results": {"on_the_method": {"known_error": "In our tests on 13 compounds of Ru, Rh or Os without moments, to which it gave under 2.3 eV, HSE06's gap was always wider than the measured one, by 0.35 eV on average."}}, "run_times": {"this_property": ["HSE06 single point with band energies, 2 runs (7 atoms): 15 s (32 k-points, bands at 3 k-points) and 31 s (108 k-points, bands at 6 k-points) on 16 vCPUs (AMD EPYC).", "HSE06+SOC single point with band energies (7 atoms, 32 k-points, bands at 3 k-points): 2.1 min on 16 vCPUs (AMD EPYC).", "Together these used 46 vCPU-minutes."]}}